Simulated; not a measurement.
{"formula": "Mn3Co", "space_group": "Immm", "property": "magnetic ground state among collinear orders", "method": {"name": "r²SCAN", "program": "dft", "known_error": "On metals of V to Ni other than oxides and halides in our tests, it told rightly whether a magnet has a net moment or is an antiferromagnet in 82 of 96, made strong magnets' net moments 14% too large on average, and gave moments to 13 of 22 that have no magnetic order. Its competing phases and elements may have used any of our builds. Put on one zero, their energies agreed within 0.13 meV per atom in nine of ten, but about one magnetic run in fifty ended in another state."}, "notes": ["The moments are spins alone, and a site's is that within a sphere whose radius is about 0.4 of its atom's shortest bond.", "A label such as Mn1 counts that element's sites, in the structure's order.", "r²SCAN puts the magnetic metals Cr, Fe and Co too low in energy beside many of their compounds, so one that has been made can seem unstable, most of all where that element is among its competing phases.", "Plain r²SCAN's moments in the antiferromagnetic metals that we tested were about right where the measured ones are large, but 1 to 2 μB too high where those are about 2 μB or less. Plain r²SCAN also gives moments, small or large, to many metals that have no magnetic order.", "r²SCAN's large moments on Mn made several metals' volumes over 5% too large in our tests."], "caution": "Some of these results are doubtful; see the notes after them.", "values": {"magnetic_order": "antiferromagnetic", "kind_of_order_is_decided_in_this_method": true, "net_moment_μB_per_formula_unit": 0.0, "site_moments_μB": {"Mn1": [3.46, -3.46], "Mn2": [3.48, -3.48], "Co": [1.64, -1.64]}, "list_of_orders": [{"order": "the ground state's order (spins opposed in none of the Co–Mn2 pairs at 2.53 Å, all of the Mn1–Mn2 pairs at 2.57 Å and none of the Co–Mn1 pairs at 2.58 Å)", "energy_meV_per_magnetic_atom": -276}, {"order": "spins opposed in none of the Co–Mn2 pairs at 2.53 Å, all of the Mn1–Mn2 pairs at 2.57 Å and all of the Co–Mn1 pairs at 2.58 Å", "energy_meV_per_magnetic_atom": -107}, {"order": "spins opposed in all of the Co–Mn2 pairs at 2.53 Å, all of the Mn1–Mn2 pairs at 2.57 Å and none of the Co–Mn1 pairs at 2.58 Å (1.3 μB on Co)", "energy_meV_per_magnetic_atom": -47}, {"order": "parallel spins", "energy_meV_per_magnetic_atom": 0}]}, "structure": {"cell": {"a": 3.097, "b": 4.117, "c": 8.114}, "sites": [["Mn", "2a", 0, 0, 0], ["Mn", "4j", 0.5, 0, 0.2535], ["Co", "2c", 0.5, 0.5, 0]], "relaxed_in": "r²SCAN", "starting_structure": "a calculated one from the Alexandria database"}, "ground_state": {"method": "r²SCAN", "program": "dft", "energy_above_hull_meV_per_atom": 46}, "notes_on_the_results": {"notes": ["By their coarse meshes of k-points, the list's energies can be several meV off.", "The crystal's relaxation moved far from the starting structure.", "The crystal's relaxation began in space group Imm2 with 4 atoms in the primitive cell, and ended within 0.03 Å of the higher symmetry of space group Immm.", "Spins are parallel out to 2.53 Å, and opposed in all of the Mn1–Mn2 pairs at 2.57 Å and in none of the Co–Mn1 pairs at 2.58 Å.", "This is the lowest state found from 23 collinear starts. The list's distances and energies, per Mn or Co atom, are from rougher runs with fewer k-points, on one structure close to the final one. With the two compared states relaxed and with the full k-points, this state lies 30 meV per Mn or Co atom below the state that parallel spins led to. Some spins of a parallel start turned over by themselves, so there is no relaxed parallel state to compare with. The list leaves out further states, from −45 up."]}}